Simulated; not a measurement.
{"formula": "Mg2RuH6", "space_group": "Fm-3m", "property": "infrared spectrum", "method": {"name": "r²SCAN, from the harmonic vibrations at Γ and the Born charges", "program": "dft", "known_error": "In our tests of r²SCAN on 200 measured infrared and Raman lines of 41 crystals, half of the frequencies were within 1.6% and nine in ten within 7%, soft ones worst, but no intensity was compared with a measurement."}, "notes": ["By symmetry, the optical modes are A1g + Eg + 2T2g, seen in Raman spectra alone; 3T1u, seen in infrared spectra alone; and T1g + T2u, seen in neither.", "Only a few kinds of bond are examined in naming a mode's motion, so it may also stretch others.", "The lines are at their harmonic, transverse frequencies, and a negative one is imaginary. Stability away from Γ wasn't calculated. Intensities are areas, averaged over directions and for a mole of the formula as it's written. A relative one has the largest as 100, and is null where symmetry forbids the line. Only the main shares of the kinetic energy are given.", "The remaining notes are on the crystal's structure and ground state.", "The gap in r²SCAN is typically 20 to 30% too narrow, by our tests."], "caution": "Some of these results are doubtful; see the notes after them.", "structure": {"cell": {"a": 6.605}, "sites": [["Mg", "8c", 0.25, 0.25, 0.25], ["Ru", "4a", 0, 0, 0], ["H", "24e", 0.2526, 0, 0]], "relaxed_in": "r²SCAN", "starting_structure": "a calculated one from the Materials Project"}, "values": {"infrared_active_lines": 3, "strongest_line_cm-1": null, "as_calculated_for_the_unstable_structure": {"strongest_line_cm-1": 1802, "its_intensity_km_per_mol": 2910, "total_intensity_km_per_mol": 4782, "highest_polar_longitudinal_frequency_cm-1": 1841, "lines": [{"frequency_cm-1": -212, "symmetry": "T1g", "relative_intensity": null, "raman_active": false, "kinetic_energy": "H 100%", "motion": "turns RuH₆ groups"}, {"frequency_cm-1": 178, "symmetry": "T1u", "relative_intensity": 57, "raman_active": false, "kinetic_energy": "Mg 69%, Ru 31%"}, {"frequency_cm-1": 214, "symmetry": "T2g", "relative_intensity": null, "raman_active": true, "kinetic_energy": "Mg 100%"}, {"frequency_cm-1": 771, "symmetry": "T2u", "relative_intensity": null, "raman_active": false, "kinetic_energy": "H 100%", "motion": "bends RuH₆ groups"}, {"frequency_cm-1": 848, "symmetry": "T2g", "relative_intensity": null, "raman_active": true, "kinetic_energy": "H 100%", "motion": "bends RuH₆ groups"}, {"frequency_cm-1": 852, "symmetry": "T1u", "relative_intensity": 8, "raman_active": false, "kinetic_energy": "H 97%", "motion": "bends RuH₆ groups"}, {"frequency_cm-1": 1802, "symmetry": "T1u", "relative_intensity": 100, "raman_active": false, "kinetic_energy": "H 98%", "motion": "stretches Ru–H antisymmetrically"}, {"frequency_cm-1": 1986, "symmetry": "Eg", "relative_intensity": null, "raman_active": true, "kinetic_energy": "H 100%", "motion": "stretches Ru–H antisymmetrically"}, {"frequency_cm-1": 2048, "symmetry": "A1g", "relative_intensity": null, "raman_active": true, "kinetic_energy": "H 100%", "motion": "stretches Ru–H symmetrically"}]}}, "ground_state": {"method": "r²SCAN", "program": "dft", "energy_above_hull_meV_per_atom": 0, "magnetic_order": "none"}, "notes_on_the_results": {"notes": ["No line or strength counts as a value, since the structure is unstable.", "The Born charges, as means over directions and each element's atoms, are 2.15 for Mg, −3.29 for Ru and −0.17 for H. A line's dipole needn't follow from the mean Born charges, since their principal values run from −0.74 to 0.12 for H. A flat surface's strongest phonon polariton, at which the permittivity is −1, lies at 1834 cm⁻¹.", "An imaginary frequency means that in r²SCAN the crystal would distort along that vibration. Moving the atoms along the vibration at 212i cm⁻¹ would lower the space group to I4/m, R-3 or C2/m, or further, depending on how its components are combined."]}, "run_times": {"this_property": ["r²SCAN DFPT Γ-point phonons, permittivity and Born charges with their ground state (9 atoms, 5×5×5 k-mesh, further k-points of its own for the field's response): 20 s on 4 vCPUs (AMD EPYC)."]}}